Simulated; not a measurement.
{"formula": "LaTiTaGe2", "space_group": "I-4m2", "property": "optical response and colour of a metal", "method": {"name": "r²SCAN", "program": "dft", "known_error": "In our tests on 21 metals, its reflectance near 633 nm missed the measured one by 4 percentage points in the median, but by 19 to 28 in copper, TiN and AuAl₂, and in an earlier test by 38 in VN."}, "notes": ["The spectrum is that of independent particles, without local fields or spin–orbit coupling. The free electrons' damping isn't calculated, but taken as 0.1 eV. The transitions between bands are smeared by 0.1 eV, and their lifetimes, which would smooth peaks and dips, are left out.", "A reflectance is a flat surface's at normal incidence, and the colour is that of its mirror reflection in daylight. They and ε are means over polarisations. The film is free-standing and has that mean ε, and the sunlight is AM1.5G. The sphere is far smaller than the wavelength, and a value for a range is a mean over photon energy.", "r²SCAN misplaces the f levels of La, so the transitions from or to them are unreliable.", "The lowest plasmon is taken as the first energy at which ε₁ rises through zero with an ε₂ under 2, or under 5 if that zero is sharp. The strongest peak of energy loss can lie far higher. Over 8 eV ε₁ often grazes zero, so the plasmon can be many eV wide, and another zero could have counted. Its energy hasn't been tested against measurement."], "values": {"unscreened_plasma_energy_of_free_electrons_eV": 3.34, "least_unscreened_plasma_energy_over_polarisations_eV": 2.88, "polarisation_of_plasmon_and_onset": "across c", "lowest_plasmon_eV": 15.71, "interband_onset_eV": null, "reflectance_percent": {"450 nm": 44, "550 nm": 47, "633 nm": 50, "650 nm": 50}, "permittivity_at_633_nm": {"ε1": 4.7, "ε2": 19}, "interband_ε2": {"0.5 eV": 28, "0.75 eV": 20, "1 eV": 17, "1.25 eV": 17, "1.5 eV": 21, "2 eV": 18, "3 eV": 15, "5 eV": 8.6}, "colour_CIELAB": {"L*": 74, "a*": 0, "b*": 3, "C*": 3}, "sunlight_absorbed_by_an_opaque_piece_percent": 50, "daylight_through_a_10_nm_film_percent": 26, "width_of_hyperbolic_range_eV": 0.0, "absorption_of_a_small_sphere_in_water_um2_per_um3": {"400 to 700 nm": 14, "700 to 1350 nm": 5.2}, "mean_interband_ε2_from_800_to_2500_nm": 20}, "structure": {"cell": {"a": 4.131, "c": 12.123}, "sites": [["La", "2a", 0, 0, 0], ["Ti", "2c", 0, 0.5, 0.25], ["Ta", "2d", 0, 0.5, 0.75], ["Ge", "4e", 0, 0, 0.3886]], "relaxed_in": "r²SCAN", "starting_structure": "a calculated one from the Alexandria database"}, "ground_state": {"method": "r²SCAN", "program": "dft", "energy_above_hull_meV_per_atom": 68, "magnetic_order": "none"}, "notes_on_the_results": {"notes": ["The free electrons' plasma energy is 3.34 eV (3.5 across c and 2.9 along c). The plasmon is given for light polarised across c, where the crystal conducts best. That polarisation's ε₁ first rises through zero at 0.88 eV, but with an ε₂ of 15 that is too damped to count as a plasmon. The lowest zero that is sharp, or has little loss, is the plasmon at 15.71 eV.", "Up to 8 eV, the mean ε₂ of the transitions between bands has local peaks of 21 at 1.6 eV, 13 at 4.4 eV and 12 at 5.4 eV. For light polarised across c, the ε₂ of the transitions between bands is already over 1 at 0.3 eV, the lowest energy that is looked at, so no onset is given. A clear window, in which it stays under 1 just above the plasmon, is looked for only where the plasmon lies under 5 eV.", "Between 0.5 and 5 eV, a small sphere of it in water absorbs with its most prominent peak at 4.88 eV, where its cross-section for each volume is 50 μm² per μm³ and ε is −1.1 + 8.6i for the polarisation that absorbs most. The sphere's plasmon needs ε₁ near −3.5 and a small ε₂.", "From 5.42 eV to 6.21 eV, ε₁ is negative for one polarisation and positive for another, and that is the widest of several such stretches. But to count as hyperbolic it has to be larger in size than ε₂ in both, and no such range is 0.05 eV wide. Within that stretch it comes nearest at 5.84 eV, where ε is −1.8 + 8.9i across c and 1.7 + 10i along c."]}, "run_times": {"this_property": ["r²SCAN single point with independent-particle optics (5 atoms, 576 k-points, 86 bands, k·p interpolation between the k-points): 2.9 min on 4 vCPUs (Intel Xeon)."]}}